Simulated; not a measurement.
{"property": "binding energies and charge levels of a defect pair", "host": "α-quartz SiO₂", "formula": "SiO2", "space_group": "P3_221", "defect": "C on a site of Si next to Sn on a site of Si", "symbol": "C_Si–Sn_Si", "method": "The defects' values and the gaps are calculated by DFT, and not measured. The main ones are the hybrid HSE06's, with PBE0's and r²SCAN's beside them where those were obtained. The program is the DFT code, a plane-wave PAW code, at 420 eV, with one mean-value k-point in each supercell. In every functional the cell is held at r²SCAN's lattice, and the host's sites and the distances between them are r²SCAN's. At each charge r²SCAN relaxed many starts in the small cell (sites, bonds made or broken, spins and random moves), and the best of those in the main cell. HSE06 then relaxed the best few at the charges that might be stable, with further starts where a carrier might settle on one atom. PBE0, whose gap is wider, relaxed HSE06's lowest states again. Charged cells have Kumagai and Oba's correction (Phys. Rev. B 89, 195205), by our own code, with the static permittivity. Band edges are the perfect crystal's in the same functional, a hybrid's from a coarse mesh plus r²SCAN's change to a fine one, and they aren't shifted to the measured gap. As a check of the size, r²SCAN's lowest structures were relaxed again in the large cell. There is no spin–orbit coupling, dispersion term or vibrational energy. Each run's spin is collinear and fixed. Open shells with no net spin were tried only on dangling bonds in a covalent crystal, or where some moments had turned over by themselves. Holes on separate anions were mostly tried only with parallel spins, so their net spin is undecided.", "known_error": "Against 60 measured levels of pairs, most of them in Si and none a deep one in an oxide, this method's HSE06 missed by 0.09 eV on average and by at most 0.42, so close levels or spins may be in the wrong order, and 14 of the 60 came out metastable or at or beyond a band's edge. Against 18 measured binding energies HSE06 missed by 0.21 eV on average and by at most 0.74, nearly always binding too strongly. Other functionals' values weren't checked against measurements. Levels in wide-gap oxides and nitrides are probably less sure, since they move with the share of exact exchange. The large cell moved about 95% of r²SCAN's levels and bindings by 0.09 eV or less, though it tends to move a layered host's further. Searching 61 defects again, with three times the random moves, found a lower state in HSE06 for 5 of them, by 0.2 to 0.5 eV, and at 7 of 183 stable charges.", "definitions": "The two parts are nearest neighbours of their kinds of site, and an interstitial lies beside its partner or on an atom beside it. A binding energy is the separate parts' energy less the pair's, so it's positive where they attract. At a fixed charge the parts share it in the cheapest way that their counted states allow, which may leave a hole (h⁺) or an electron (e⁻) to the crystal. At a given Fermi level each has its own stable charge, and electrons come and go at that level. A neutral defect is the lowest of its neutral state and its charged ones with their carriers given to the crystal, at the band's edge or self-trapped. Each charge has the lowest sites, shape and spin that were found for it, so a level may join states on unlike sites. Levels are thermodynamic. Stable charges, structures and unlabelled values are HSE06's. A level at or just beyond an edge is of a localised state, and may lie inside the real gap, above all where HSE06's is too narrow. Another functional's values are for the same charges, from its own valence band, and may lie outside its own gap. They're left out where no such state was obtained in it, or its lowest isn't counted. A state isn't counted if a carrier has over 30% of its weight spread on the far half of the atoms, so shallow, hydrogen-like levels are missing, and such a donor or acceptor shows as charged across the gap. Nor is one in which the host breaks down at an extreme charge, by joining its anions with more holes than the parts bring or by further atoms leaving their sites, though most that have a milder charge's shape do count, as do most pairs with v_O at +2. Such states weren't searched in full. A state's energy is its cell's less the perfect cell's, with its electrons exchanged at the valence band's top and no reservoir for its atoms. Its nearest atoms are in Å from its middle. An atom's moment is the spin in its share of the cell, which can be a neighbour's dangling bond's. A small v is a vacancy.", "notes_with_values_in_HSE06_unless_they_name_another_method": ["Some of these results are doubtful; see the notes after them."], "band_gap_eV": {"HSE06": 7.78, "PBE0": 8.55, "r2SCAN": 6.6}, "binding_energies": {"at_fixed_charge": [{"reaction": "C_Si(+1) + Sn_Si(0) → C_Si–Sn_Si(+1)", "binding_eV": {"HSE06": 0.57, "PBE0": 0.57, "r2SCAN": 0.57, "r2SCAN_in_the_large_cell": 0.53}}, {"reaction": "C_Si(0) + Sn_Si(0) → C_Si–Sn_Si(0)", "binding_eV": {"HSE06": 0.55, "PBE0": 0.55, "r2SCAN": 0.56, "r2SCAN_in_the_large_cell": 0.48}}, {"reaction": "C_Si(0) + Sn_Si(-1) → C_Si–Sn_Si(-1)", "binding_eV": {"HSE06": 0.94, "PBE0": 0.95, "r2SCAN": 0.96, "r2SCAN_in_the_large_cell": 0.86}}, {"reaction": "C_Si(0) + Sn_Si(-1) + e⁻ → C_Si–Sn_Si(-2)", "binding_eV": {"HSE06": 2.84}}], "by_fermi_level_in_HSE06": [{"fermi_level": "the valence band's top", "reaction": "C_Si(+1) + Sn_Si(0) → C_Si–Sn_Si(+1)", "binding_eV": {"HSE06": 0.57}}, {"fermi_level": "mid-gap", "reaction": "C_Si(0) + Sn_Si(0) → C_Si–Sn_Si(0)", "binding_eV": {"HSE06": 0.55}}, {"fermi_level": "the conduction band's bottom", "reaction": "C_Si(-2) + Sn_Si(-1) → C_Si–Sn_Si(-2) + e⁻", "doubt": "Undecided, since in HSE06 it would move by -0.5 eV with the rearranged states that aren't counted.", "binding_eV": {"HSE06": 2.52}}], "between_neutral_defects_in_HSE06": {"binding_eV": {"HSE06": 0.55}, "with_their_carriers_in_the_crystal": []}}, "stable_charges_in_HSE06": [1, 0, -1, -2], "charge_transition_levels": [{"transition": "(+1/0)", "above_valence_band_eV": {"HSE06": 0.82, "PBE0": 1.22, "r2SCAN": 0.07, "r2SCAN_in_the_large_cell": 0.09}, "below_conduction_band_in_HSE06_eV": 6.96}, {"transition": "(0/-1)", "above_valence_band_eV": {"HSE06": 5.83, "PBE0": 6.23, "r2SCAN": 4.82, "r2SCAN_in_the_large_cell": 4.85}, "below_conduction_band_in_HSE06_eV": 1.95}, {"transition": "(-1/-2)", "above_valence_band_eV": {"HSE06": 5.89, "PBE0": 6.27, "r2SCAN": 4.91, "r2SCAN_in_the_large_cell": 5.03}, "below_conduction_band_in_HSE06_eV": 1.9}], "parts_alone": {"C_Si": {"stable_charges_in_HSE06": [1, 0, -2], "charge_transition_levels": [{"transition": "(+1/0)", "above_valence_band_eV": {"HSE06": 0.8, "PBE0": 1.2, "r2SCAN": 0.06, "r2SCAN_in_the_large_cell": 0.04}, "below_conduction_band_in_HSE06_eV": 6.98}, {"transition": "(0/-2)", "above_valence_band_eV": {"HSE06": 7.62, "PBE0": 8.01, "r2SCAN": 6.61, "r2SCAN_in_the_large_cell": 6.65}, "below_conduction_band_in_HSE06_eV": 0.16}], "levels_of_metastable_charges_between": [{"transition": "(-1/-2)", "above_valence_band_eV": {"HSE06": 7.36, "PBE0": 7.76, "r2SCAN": 6.46, "r2SCAN_in_the_large_cell": 6.46}, "below_conduction_band_in_HSE06_eV": 0.42}]}, "Sn_Si": {"stable_charges_in_HSE06": [0, -1], "charge_transition_levels": [{"transition": "(0/-1)", "above_valence_band_eV": {"HSE06": 6.23, "PBE0": 6.62, "r2SCAN": 5.22, "r2SCAN_in_the_large_cell": 5.23}, "below_conduction_band_in_HSE06_eV": 1.56}]}}, "states": [{"method": "HSE06", "charge": 2, "stable_for_fermi_levels_eV": null, "net_spin_μB": 2, "structure": "One C lies 0.77 Å from a 4-fold site of Si, with 3 O at 1.27 to 1.28 Å. One Sn lies on a 4-fold site of Si, with 4 O at 1.87 to 1.98 Å. Those two atoms are 3.11 Å apart. Its largest moments, in μB, are 0.93 on O, 0.48 on O, 0.23 on O and 0.18 on O.", "energy_eV": {"HSE06": -4995.211}, "of_which_Kumagai_Oba_correction_eV": 1.434}, {"method": "HSE06", "charge": 1, "stable_for_fermi_levels_eV": [0.0, 0.82], "net_spin_μB": 1, "structure": "One C lies 0.76 Å from a 4-fold site of Si, with 3 O at 1.26 to 1.29 Å. One Sn lies on a 4-fold site of Si, with 4 O at 1.88 to 2.00 Å. Those two atoms are 3.14 Å apart. Its largest moments, in μB, are 0.93 on O.", "energy_eV": {"HSE06": -4996.072}, "of_which_Kumagai_Oba_correction_eV": 0.42, "nearest_atoms": ["C 0.73 -0.74 1.18", "Sn -0.73 0.74 -1.18", "O 0.31 0.19 0.43", "O 1.99 -0.84 1.32", "O -0.05 -1.52 1.82", "O -1.84 -0.66 -1.80", "O -1.82 2.14 -0.54", "O 0.47 1.32 -2.52", "O 0.80 -2.30 -0.82"], "next_state_found": {"method": "HSE06", "higher_by_eV": {"HSE06": 0.04}, "net_spin_μB": 1, "structure": "One C lies 0.81 Å from a 4-fold site of Si, with 3 O at 1.26 to 1.28 Å. One Sn lies on a 4-fold site of Si, with 4 O at 1.89 to 2.00 Å. Those two atoms are 3.12 Å apart. Its largest moments, in μB, are 0.93 on O."}}, {"method": "HSE06", "charge": 0, "stable_for_fermi_levels_eV": [0.82, 5.83], "net_spin_μB": 0, "structure": "One C lies on a 4-fold site of Si, with 4 O at 1.37 to 1.39 Å. One Sn lies on a 4-fold site of Si, with 4 O at 1.91 to 1.93 Å. Those two atoms are 2.98 Å apart.", "energy_eV": {"HSE06": -4995.251}, "of_which_Kumagai_Oba_correction_eV": 0, "nearest_atoms": ["C -0.49 1.11 0.87", "Sn 0.49 -1.11 -0.87", "O -0.73 0.20 -0.14", "O -1.20 0.74 2.00", "O -0.88 2.35 0.41", "O 0.86 1.14 1.20", "O 1.68 -1.82 0.44", "O -0.60 -2.46 -1.66", "O 1.62 -0.56 -2.31"], "next_state_found": {"method": "HSE06", "higher_by_eV": {"HSE06": 0.07}, "net_spin_μB": 0, "structure": "One C lies on a 4-fold site of Si, with 4 O at 1.37 to 1.40 Å. One Sn lies on a 4-fold site of Si, with 4 O at 1.90 to 1.93 Å. Those two atoms are 3.03 Å apart."}}, {"method": "HSE06", "charge": -1, "stable_for_fermi_levels_eV": [5.83, 5.89], "net_spin_μB": 1, "structure": "One O lies between the sites, with 1 C at 1.32 Å, 1 Sn at 2.12 Å and 3 O at 2.20 to 2.29 Å. One C lies 0.35 Å from a 4-fold site of Si, with 4 O at 1.32 to 1.42 Å. One Sn lies 0.47 Å from a 4-fold site of Si, with 4 O at 1.99 to 2.12 Å. A 2-fold site of O is empty, 1.04 Å from the O, 1.88 Å from the C and 1.18 Å from the Sn. Its largest moments, in μB, are 0.45 on Sn, 0.18 on O and 0.17 on O.", "energy_eV": {"HSE06": -4989.418}, "of_which_Kumagai_Oba_correction_eV": 0.28, "nearest_atoms": ["O -0.59 -0.05 0.40", "C -0.22 1.05 1.02", "Sn 0.75 -0.87 -1.02", "O -0.88 1.12 2.24", "O 1.17 1.12 1.29", "O -0.48 2.24 0.29", "O 1.94 -1.80 0.27", "O -0.26 -2.49 -1.61", "O 2.18 -0.76 -2.50"], "next_state_found": {"method": "HSE06", "higher_by_eV": {"HSE06": 0.04}, "net_spin_μB": 1, "structure": "One O lies between the sites, with 1 C at 1.37 Å, 1 Si at 2.00 Å, 4 O at 2.10 to 2.47 Å and 1 Sn at 2.19 Å. One C lies 0.56 Å from a 4-fold site of Si, with 4 O at 1.37 to 1.41 Å. One Sn lies 0.49 Å from a 4-fold site of Si, with 4 O at 1.97 to 2.19 Å. A 2-fold site of O is empty, 1.30 Å from the O, 2.09 Å from the C and 1.15 Å from the Sn. Its largest moments, in μB, are 0.52 on Sn, 0.14 on O and 0.13 on O."}}, {"method": "HSE06", "charge": -2, "stable_for_fermi_levels_eV": [5.89, 7.78], "net_spin_μB": 0, "structure": "One Sn lies about midway between a 4-fold site of Si and a 2-fold site of O, both empty, with 3 O at 2.06 to 2.09 Å. One O lies between the sites, with 1 C at 1.20 Å, 6 O at 2.20 to 2.70 Å and 2 Si at 2.29 to 2.84 Å. One C lies between the sites, with 3 O at 1.20 to 1.33 Å. A 4-fold site of Si is empty, 2.51 Å from the Sn, 2.55 Å from the O and 1.47 Å from the C.", "energy_eV": {"HSE06": -4983.533}, "of_which_Kumagai_Oba_correction_eV": 1.131, "nearest_atoms": ["Sn -1.60 -0.62 2.16", "O 1.03 0.56 -1.80", "C 0.34 0.13 -0.91", "O 0.22 -1.15 -0.62", "O -0.55 0.92 -0.31", "O 2.00 0.21 0.87", "O -2.91 -2.01 2.91", "O -3.14 0.17 1.02", "O -2.13 0.70 3.69", "O 3.39 0.80 -2.16"], "next_state_found": {"method": "HSE06", "higher_by_eV": {"HSE06": 0.42}, "net_spin_μB": 0, "structure": "One O lies between the sites, with 1 C at 1.27 Å, 3 O at 2.19 to 2.33 Å and 1 Sn at 2.35 Å. One C lies 0.50 Å from a 4-fold site of Si, with 4 O at 1.27 to 1.47 Å. One Sn lies 0.64 Å from a 4-fold site of Si, with 4 O at 2.08 to 2.35 Å. A 2-fold site of O is empty, 1.37 Å from the O, 2.00 Å from the C and 1.10 Å from the Sn."}}, {"method": "HSE06", "charge": -3, "stable_for_fermi_levels_eV": null, "net_spin_μB": 1, "structure": "One O lies between the sites, with 1 C at 1.35 Å, 1 Si at 1.80 Å and 2 O at 2.11 to 2.31 Å. One Sn lies about midway between a 2-fold site of O and a 4-fold site of Si, both empty, with 4 O at 2.02 to 2.62 Å. One C lies 0.86 Å from a 4-fold site of Si, with 3 O at 1.35 to 1.41 Å and 1 Si at 2.24 Å. Its largest moments, in μB, are 0.55 on C and 0.12 on Sn.", "energy_eV": {"HSE06": -4974.64}, "of_which_Kumagai_Oba_correction_eV": 2.829}, {"method": "HSE06", "charge": -4, "stable_for_fermi_levels_eV": null, "net_spin_μB": 0, "structure": "One O lies between the sites, with 1 C at 1.30 Å, 1 Si at 1.77 Å and 1 O at 2.07 Å. One Sn lies about midway between a 2-fold site of O and a 4-fold site of Si, both empty, with 4 O at 2.05 to 2.51 Å and 1 C at 2.45 Å. One C lies 0.99 Å from a 2-fold site of O, with 2 O at 1.30 to 1.31 Å, 1 Si at 2.24 Å and 1 Sn at 2.45 Å. A 4-fold site of Si is empty, 2.13 Å from the O, 2.13 Å from the Sn and 1.53 Å from the C.", "energy_eV": {"HSE06": -4966.684}, "of_which_Kumagai_Oba_correction_eV": 5.161}], "search": {"charges_tried": [-4, -3, -2, -1, 0, 1, 2], "r2SCAN_relaxations_in_the_small_cell": 397, "r2SCAN_relaxations_in_the_main_cell": 61, "HSE06_relaxations": 39}, "host_crystal": {"lattice": "relaxed in r²SCAN", "primitive_cell_Å": ["4.9208 0.0000 0.0000", "-2.4604 4.2615 0.0000", "0.0000 0.0000 5.4165"], "atoms_Å": ["Si 2.3079 0.0000 3.6110", "Si -1.1539 1.9987 1.8055", "Si 1.3064 2.2628 0.0000", "O -1.0889 3.1153 2.9720", "O 0.3069 1.7608 1.1665", "O 0.7820 3.6469 4.7775", "O 3.2424 0.6146 2.4444", "O 1.3715 1.1462 4.2499", "O 2.7673 2.5007 0.6389"], "static_permittivity_in_r2SCAN_xx_yy_zz": [4.4, 4.4, 4.6], "supercells": {"small": {"atoms": 72, "nearest_image_Å": 10.1}, "main": {"atoms": 144, "nearest_image_Å": 13, "matrix": [[-2, 1, 0], [-2, -3, 0], [2, 1, 2]], "k_point": [0.23, -0.23, -0.25]}, "large": {"atoms": 288, "nearest_image_Å": 16.9}}}, "notes_on_the_results": {"notes_with_values_in_HSE06_unless_they_name_another_method": ["C_Si–Sn_Si(-1) has more of the host's atoms off their sites than at 0, so its further carriers may be held by the rearranged host as much as by the defect.", "C_Si–Sn_Si(-2) has more of the host's atoms off their sites than at 0, so its further carriers may be held by the rearranged host as much as by the defect.", "C_Si–Sn_Si(+2) has a state in which atoms of the host have joined or left their sites, which isn't counted, whether the host or a guest holds the further holes. It would lie under the less positive charges for a Fermi level below 0.46 eV.", "C_Si(-2) has more electrons than such parts usually hold, near the conduction band, so some may be the host's own.", "C_Si(-2) has a state in which atoms of the host have left their sites, which isn't counted, whether the host or a guest holds the further electrons. It would lie under the more positive charges for a Fermi level above 7.39 eV. The state that is given lies 0.45 eV above it.", "C_Si(+2) has a state in which atoms of the host have joined or left their sites, which isn't counted, whether the host or a guest holds the further holes. It would lie under the less positive charges for a Fermi level below 0.59 eV.", "Sn_Si(-2) has a state in which atoms of the host have left their sites, which isn't counted, whether the host or a guest holds the further electrons. It would lie under the more positive charges for a Fermi level above 6.16 eV."]}, "run_times": ["search of many r²SCAN relaxations, four at a time, in the small cell, 9 runs (72 atoms): 603 to 1,391 s each on 16 vCPUs (AMD EPYC).", "r²SCAN relaxation, in the main cell, 62 runs: 29 to 318 s each on 8 vCPUs (AMD EPYC, Intel Xeon).", "HSE06 band edges, in the primitive cell (9 atoms): 14 s on 32 vCPUs (AMD EPYC).", "r²SCAN band edges, in the primitive cell, 2 runs (9 atoms): 5 to 16 s each on 32 vCPUs (AMD EPYC).", "HSE06 relaxation, in the main cell, 40 runs: 5 to 21 s each on one H100.", "r²SCAN relaxation, in the large cell: 27 s on 32 vCPUs (AMD EPYC).", "r²SCAN relaxation, in the large cell, 4 runs: 6 to 10 s each on one H100.", "PBE0 relaxation, in the main cell, 5 runs: 5 to 9 s each on one H100.", "PBE0 band edges, in the primitive cell (9 atoms): 12 s on 32 vCPUs (AMD EPYC)."]}